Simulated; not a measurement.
{"formula": "Sr3Ga3TaSi2O14", "space_group": "P321", "property": "relaxed structure and ground state", "method": {"name": "r²SCANh", "program": "dft", "in_general": "The crystal is relaxed with density functional theory in a plane-wave PAW code, using r²SCANh, a hybrid of r²SCAN with a tenth of exact exchange, with spin. DFT starts from a learned potential's guess (PET-MAD or PET-OMat) where that lies near the starting structure, and from the starting structure too where the guess goes far. A few collinear magnetic orders are tried wherever a moment survives, and the relaxation keeps the starting symmetry unless such an order lowers it. All this is at 0 K, for perfectly ordered crystals, without zero-point energy, spin–orbit coupling, a Hubbard U or long-range dispersion forces. Here r²SCAN relaxes each crystal first and searches its magnetic orders. r²SCANh then relaxes it again on a coarser k-mesh, and its energy is corrected to the usual mesh by the change that r²SCAN shows between the two. That leaves an error of about 2 meV per atom in an insulator, and up to 20 in a metal. Where both functionals give a crystal no moments and a gap of over 0.15 eV, and r²SCAN shows that the coarser mesh displaces its structure, that is corrected in the same way."}, "values": {"volume_Å3_per_atom": 13.11, "density_g_per_cm3": 5.14, "formation_energy_eV_per_atom": -2.947, "band_gap_eV": 5.65, "least_direct_gap_eV": 5.73, "magnetic_order": "none"}, "structure": {"cell": {"a": 8.289, "c": 5.069}, "sites": [["Sr", "3e", 0.4281, 0, 0], ["Ga", "3f", 0.7457, 0, 0.5], ["Ta", "1a", 0, 0, 0], ["Si", "2d", "1/3", "2/3", 0.5358], ["O", "2d", "1/3", "2/3", 0.2217], ["O", "6g", 0.095, 0.2215, 0.2312], ["O", "6g", 0.1669, 0.6926, 0.6685]], "relaxed_in": "r²SCANh", "starting_structure": "a measured one from the Crystallography Open Database", "before_relaxation": {"space_group": "P321", "cell": {"a": 8.293, "c": 5.078}, "sites": [["Sr", "3e", 0.4292, 0, 0], ["Ga", "3f", 0.7464, 0, 0.5], ["Ta", "1a", 0, 0, 0], ["Si", "2d", "1/3", "2/3", 0.5341], ["O", "2d", "1/3", "2/3", 0.219], ["O", "6g", 0.0945, 0.2208, 0.2307], ["O", "6g", 0.1675, 0.6933, 0.669]]}}, "measured": ["Measured at an unlisted temperature: a = 8.293 Å and c = 5.078 Å (Takeda et al., Materials Research Bulletin 35, 245, 2000; COD 1526739). The relaxed volume is 0.3% smaller. In the measured cell, the relaxed fractional coordinates put every atom within 0.02 Å of its measured place."], "notes_on_the_results": {"notes": ["Relaxed Sr₃Ga₃TaSi₂O₁₄: space group P321, 23 atoms in the primitive cell, 13.11 Å³ per atom, 5.14 g/cm³", "Neighbours: Sr has 8 O at 2.50 to 2.91 Å. Ga has 4 O (2 at 1.82 and 2 at 1.86 Å) [GaO₄ tetrahedron, angles 104 to 128°]. Ta has 6 O at 1.98 Å [TaO₆ octahedron, angles 86 to 97°]. Si has 4 O (1 at 1.59 and 3 at 1.64 Å) [SiO₄ tetrahedron, angles 104 to 114°]. O1 has 1 Si at 1.59 Å and 3 Sr at 2.71 Å. O2 has 1 Ga at 1.82 Å, 1 Ta at 1.98 Å (Ga–O–Ta 120°) and 1 Sr at 2.50 Å. O3 has 1 Si at 1.64 Å, 1 Ga at 1.86 Å (Si–O–Ga 128°) and 2 Sr at 2.55 and 2.91 Å. The shortest Ga–Si distance is 3.15 Å, Ga–Ta 3.30 Å, Sr–Si 3.41 Å, Sr–Ta 3.55 Å, Ga–Ga 3.65 Å and Sr–Ga 3.65 Å.", "Formation energy: −2.947 eV per atom, from fcc Sr (space group Fm-3m, ferromagnetic in the lowest state that our search found in r²SCANh, unlike the real metal; the moments lower it by about 15 meV per atom), α-Ga (space group Cmce), bcc Ta (space group Im-3m), Si (space group Fd-3m) and O₂ molecules.", "Magnetism: no moments.", "r²SCAN had relaxed the crystal to 13.19 Å³ per atom.", "Band gap (r²SCANh): 5.65 eV, indirect, from a point near k = (0, 0, 0.33) to Γ. The least direct gap is 5.73 eV, at Γ. On this structure r²SCAN's gap is 4.75 eV, and its least direct gap is 4.83 eV. Here k is in the reciprocal axes of the conventional cell."]}, "run_times": {"this_calculation": ["r²SCAN single point, 4 runs (23 atoms): from 7 s (9 k-points) to 42 s (180 k-points) on 4 vCPUs, summing to 1.9 min.", "r²SCAN relaxation (23 atoms, 36 k-points, 5 steps): 29 s on 4 vCPUs (Intel Xeon 6975P-C).", "r²SCANh relaxation (23 atoms, 9 k-points, 5 steps): 23 s on 16 vCPUs (AMD EPYC).", "r²SCAN single point with band energies, 2 runs (23 atoms, 36 k-points): 11 s (bands at 57 k-points) and 17 s (bands at 31 k-points) on 16 vCPUs (AMD EPYC).", "r²SCANh single point with band energies (23 atoms, 36 k-points, bands at 4 k-points): 70 s on 16 vCPUs (AMD EPYC).", "Together these used 42 vCPU-minutes."]}}